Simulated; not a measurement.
{"formula": "C18H16N4O", "space_group": "C2/c", "property": "orbital make-up of the electronic states", "method": {"name": "r²SCAN+rVV10, with Löwdin's projections of the states", "program": "our DFT code", "known_error": "In our tests on 61 crystals, our DFT code and VASP agreed within 0.05 eV on a centre and 1 point on a share nine times in ten, but another choice of orbitals often changes a share by 10 to 60% of itself, and typically moves a centre by 0.1 eV, or by 0.3 for an early metal's d and 0.7 for a metal's p."}, "notes": ["Our DFT code projects the states on free atoms' orbitals, made orthogonal by Löwdin's method, and our own script averages over energy, so counts and shares are approximate.", "A shell's centre is the mean energy of the middle 80% of its filled states, over all its element's atoms, and its marks are the means around their 10% and 90% points. Its count includes its share of the bonds, so a formally empty shell has one too.", "Energies are from the valence-band top, and states are counted down to −12 eV. A shell may have gaps between its marks, so its centre is a mean and needn't be a level. Weight in a distant band can pull a mark far out, and the centre too.", "The shares of the highest filled and the lowest empty state are means over any states that are degenerate with them. Those within 0.3 eV can differ, since a flatter band nearby can outweigh that state.", "The rest of the states lies in shells that aren't named, such as most elements' outer s, or in no orbital, as between the atoms.", "The remaining notes are on the crystal's structure and ground state.", "In a crystal of molecules, the gap in r²SCAN+rVV10 was typically 35 to 45% narrower than by G₀W₀ in our tests."], "caution": "Some of these results are doubtful; see the notes after them.", "structure": {"cell": {"a": 20.37, "b": 9.306, "c": 8.223, "beta": 112.88}, "sites": [["C", "8f", 0.078, 0.1171, 0.0875], ["C", "8f", 0.0781, 0.3017, 0.9299], ["C", "8f", 0.1201, 0.0814, 0.9989], ["C", "8f", 0.1289, 0.2991, 0.6339], ["C", "8f", 0.1571, 0.215, 0.7854], ["C", "8f", 0.1655, 0.3123, 0.5235], ["C", "8f", 0.2222, 0.1458, 0.8256], ["C", "8f", 0.231, 0.2436, 0.5602], ["C", "8f", 0.2416, 0.3392, 0.2852], ["H", "8f", 0.0157, 0.3565, 0.1759], ["H", "8f", 0.0637, 0.0522, 0.1774], ["H", "8f", 0.0672, 0.4063, 0.8672], ["H", "8f", 0.0772, 0.3494, 0.5978], ["H", "8f", 0.1482, -0.0154, 0.9945], ["H", "8f", 0.1402, 0.3746, 0.4042], ["H", "8f", 0.191, 0.3943, 0.2486], ["H", "8f", 0.2448, 0.0811, 0.9441], ["O", "4e", 0, 0.4196, 0.25], ["N", "8f", 0.0525, 0.2546, 0.0444], ["N", "8f", 0.1197, 0.1998, 0.8974]], "relaxed_in": "r²SCAN+rVV10", "starting_structure": "a measured one from the Crystallography Open Database"}, "values": {"filled_shells": {"C 2p": {"electrons_per_atom": 2.8, "centre_eV": -5.02, "lower_mark_eV": -9.8, "upper_mark_eV": -0.9}, "H 1s": {"electrons_per_atom": 0.7, "centre_eV": -6.39, "lower_mark_eV": -9.9, "upper_mark_eV": -3.6}, "O 2p": {"electrons_per_atom": 5.1, "centre_eV": -3.22, "lower_mark_eV": -7.2, "upper_mark_eV": -1.2}, "N 2p": {"electrons_per_atom": 3.4, "centre_eV": -4.88, "lower_mark_eV": -10.3, "upper_mark_eV": -1.4}}, "shares_within_0.3_eV_of_the_valence_band_top_percent": {"C 2p": 88, "N 2p": 11, "the rest": 1}, "shares_within_0.3_eV_of_the_conduction_band_bottom_percent": {"C 2p": 93, "N 2p": 3, "the rest": 4}, "shares_of_the_highest_filled_state_percent": {"C 2p": 87, "N 2p": 12, "the rest": 1}, "shares_of_the_lowest_empty_state_percent": {"C 2p": 91, "N 2p": 4, "the rest": 4}}, "ground_state": {"method": "r²SCAN+rVV10", "program": "our DFT code", "energy_above_hull_meV_per_atom": 193, "magnetic_order": "none"}, "notes_on_the_results": {"notes": ["What a shell has below the lowest energy that is counted, as in the 2s bands of N, O and F, is left out, so its count can be short. That limit may run through a band here, so the marks and centres of N 2p may depend on it.", "The remaining notes are on the crystal's structure and ground state.", "Its volume ends 7% smaller than in the measured structure from which it began. The calculation leaves out thermal and zero-point expansion."]}, "run_times": {"this_property": ["Our DFT code, r²SCAN+rVV10 single point with density of states (78 atoms, 36 k-points, 392-point k-mesh for the density of states): 5.8 min on 16 vCPUs (Intel Xeon)."]}}